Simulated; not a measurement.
{"formula": "ScPdAuZn", "space_group": "F-43m", "property": "optical response and colour of a metal", "method": {"name": "r²SCAN", "program": "dft", "known_error": "In our tests on 21 metals, its reflectance near 633 nm missed the measured one by 4 percentage points in the median, but by 19 to 28 in copper, TiN and AuAl₂, and in an earlier test by 38 in VN."}, "notes": ["The spectrum is that of independent particles, without local fields or spin–orbit coupling. The free electrons' damping isn't calculated, but taken as 0.1 eV. The transitions between bands are smeared by 0.1 eV, and their lifetimes, which would smooth peaks and dips, are left out.", "A reflectance is a flat surface's at normal incidence, and the colour is that of its mirror reflection in daylight. They and ε are means over polarisations. The film is free-standing and has that mean ε, and the sunlight is AM1.5G. The sphere is far smaller than the wavelength, and a value for a range is a mean over photon energy. The dip is the lowest clear local minimum from 390 to 750 nm, and its place is only rough.", "r²SCAN puts the filled d bands of Au too high, so any transitions from them begin too low, in a true metal by some tenths of an eV.", "The lowest plasmon is taken as the first energy at which ε₁ rises through zero with an ε₂ under 2, or under 5 if that zero is sharp. The strongest peak of energy loss can lie far higher. Over 8 eV ε₁ often grazes zero, so the plasmon can be many eV wide, and another zero could have counted. Its energy hasn't been tested against measurement."], "values": {"unscreened_plasma_energy_of_free_electrons_eV": 6.39, "lowest_plasmon_eV": 11.69, "interband_onset_eV": null, "reflectance_percent": {"450 nm": 33, "550 nm": 32, "633 nm": 79, "650 nm": 81}, "permittivity_at_633_nm": {"ε1": -8.1, "ε2": 3.4}, "dip_in_reflectance": {"wavelength_nm": 540, "reflectance_percent": 31}, "interband_ε2": {"0.5 eV": 91, "0.75 eV": 73, "1 eV": 27, "1.25 eV": 11, "1.5 eV": 5.5, "2 eV": 2.7, "3 eV": 8.2, "5 eV": 7.1}, "plasmonic_quality_−ε1/ε2_at_633_nm": 2.4, "colour_CIELAB": {"L*": 74, "a*": 26, "b*": 14, "C*": 30}, "sunlight_absorbed_by_an_opaque_piece_percent": 29, "daylight_through_a_10_nm_film_percent": 60, "absorption_of_a_small_sphere_in_water_um2_per_um3": {"400 to 700 nm": 31, "700 to 1350 nm": 2.2}, "mean_interband_ε2_from_800_to_2500_nm": 40}, "structure": {"cell": {"a": 6.42}, "sites": [["Sc", "4a", 0, 0, 0], ["Pd", "4c", 0.25, 0.25, 0.25], ["Au", "4d", 0.75, 0.75, 0.75], ["Zn", "4b", 0.5, 0.5, 0.5]], "relaxed_in": "r²SCAN", "starting_structure": "a calculated one from the Open Quantum Materials Database"}, "ground_state": {"method": "r²SCAN", "program": "dft", "energy_above_hull_meV_per_atom": 43, "magnetic_order": "none"}, "notes_on_the_results": {"notes": ["The mean ε₁ first rises through zero at 2.27 eV, but with an ε₂ of 5.0 that is too damped to count as a plasmon. The lowest zero that is sharp, or has little loss, is the plasmon at 11.69 eV.", "Up to 8 eV, the mean ε₂ of the transitions between bands has local peaks of 98 at 0.6 eV, 13 at 3.8 eV and 8.9 at 5.8 eV. It is already over 1 at 0.3 eV, the lowest energy that is looked at, so no onset is given. A clear window, in which it stays under 1 just above the plasmon, is looked for only where the plasmon lies under 5 eV.", "Between 0.5 and 5 eV, a small sphere of it in water absorbs with its most prominent peak at 2.12 eV, where its cross-section for each volume is 73 μm² per μm³ and ε is −3.8 + 3.1i. The sphere's plasmon needs ε₁ near −3.5 and a small ε₂."]}, "run_times": {"this_property": ["r²SCAN single point with independent-particle optics (4 atoms, 1,024 k-points, 63 bands, k·p interpolation between the k-points): 24 s on 4 vCPUs (AMD EPYC)."]}}